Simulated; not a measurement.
{"formula": "Cu3TiTe2S2", "space_group": "Cmm2", "property": "relaxed structure and formation energy", "method": {"name": "r²SCAN", "program": "dft", "known_error": "On compounds other than oxides and halides in our tests, it missed measured formation enthalpies by 0.06 eV per atom and volumes by 1.6% on average. Its competing phases and elements may have used any of our builds. Put on one zero, their energies agreed within 0.13 meV per atom in nine of ten, but about one magnetic run in fifty ended in another state."}, "notes": ["A learned potential took the relaxation's first steps, and DFT finished it. No distortion of lower symmetry was looked for, except any that an order of spins or orbitals brings, so the crystal may be unstable against one.", "The values with spin–orbit coupling rest on a further run, with no atom moved. All the others leave it out.", "The hull is built from a list of measured and predicted phases of these elements, in the same method. Most of those were relaxed by a learned potential and then loosely by DFT, which in a few left the potential's cell as it was.", "In our tests the cohesive energies of 22 transition metals missed by 0.4 eV per atom on average, and a compound carries its elements' errors in proportion.", "The states at the Fermi level are averaged over about 0.1 eV.", "A label such as Cu1 counts that element's sites, in the structure's order.", "Our list of phases has no other structure of this formula, so none was compared."], "structure": {"cell": {"a": 8.092, "b": 7.85, "c": 5.738}, "sites": [["Cu", "2a", 0, 0, 0], ["Cu", "4c", 0.25, 0.25, 0.4524], ["Ti", "2a", 0, 0, 0.4895], ["Te", "4d", 0.2665, 0, 0.7523], ["S", "4e", 0, 0.2305, 0.2518]], "relaxed_in": "r²SCAN", "before_relaxation": {"source": "a calculated one, made by putting other elements into a structure from the Materials Project or the Crystallography Open Database and relaxing it with the learned potential PET-OMat", "space_group": "Cmm2", "cell": {"a": 7.985, "b": 8.128, "c": 5.708}, "sites": [["Cu", "2a", 0, 0, 0], ["Cu", "4c", 0.25, 0.25, 0.456], ["Ti", "2a", 0, 0, 0.4854], ["Te", "4d", 0.2726, 0, 0.7479], ["S", "4e", 0, 0.2263, 0.2481]]}}, "values": {"formation_energy_eV_per_atom": -0.582, "energy_above_hull_meV_per_atom": 62, "cohesive_energy_eV_per_atom": 3.93, "band_gap_eV": 0.0, "states_at_fermi_level_per_eV_per_atom": 0.49, "unenhanced_sommerfeld_coefficient_mJ_per_K2_per_mol_of_atoms": 1.16, "density_g_per_cm3": 5.08, "volume_Å3_per_atom": 22.78, "magnetic_order": "none", "formation_energy_with_spin_orbit_eV_per_atom": -0.579, "band_gap_with_spin_orbit_eV": 0.0, "states_at_fermi_level_with_spin_orbit_per_eV_per_atom": 0.48, "dimensions_of_bonding": 3, "is_polar": true, "nearest_neighbours_Å": {"Ti–S": 2.27, "Cu–S": 2.32, "Cu–Te": 2.58}, "neighbours": {"Cu1": "2 S at 2.32 Å (103° apart), 2 Te at 2.58 Å and 2 Ti at 2.81 and 2.93 Å [CuS₂Te₂ tetrahedron, angles 103 to 113°]", "Cu2": "2 S at 2.33 Å (121° apart), 2 Te at 2.61 Å and 2 Ti at 2.83 Å [CuS₂Te₂ tetrahedron, angles 98 to 121°]", "Ti": "2 S at 2.27 Å (106° apart), 2 Te at 2.63 Å and 6 Cu (1 at 2.81, 4 at 2.83 and 1 at 2.93 Å) [TiS₂Te₂ tetrahedron]", "Te": "3 Cu (1 at 2.58 and 2 at 2.61 Å) and 1 Ti at 2.63 Å", "S": "1 Ti at 2.27 Å and 3 Cu (1 at 2.32 and 2 at 2.33 Å)"}, "shortest_distances_of_other_pairs_Å": {"Cu–Cu": 3.83}, "lowest_mixture_of_other_formulas": [{"formula": "CuTi2S4", "space_group": "Fd-3m", "share_of_atoms": 0.438, "formation_energy_eV_per_atom": -1.359, "structure_is_from": "the Materials Project"}, {"formula": "CuTe", "space_group": "C2/m", "share_of_atoms": 0.333, "formation_energy_eV_per_atom": -0.091, "structure_is_from": "our own calculations"}, {"formula": "Cu7Te4", "space_group": "P-3m1", "share_of_atoms": 0.229, "formation_energy_eV_per_atom": -0.081, "structure_is_from": "OQMD"}], "energy_above_that_mixture_meV_per_atom": 62}, "notes_on_the_results": {"notes": ["Through its 2 Te and 2 S, each Cu shares edges with 2 Ti, and corners with 8 Cu (Cu–S/Te–Cu 97 to 120°). Through its 2 Te and 2 S, Ti shares edges with 6 Cu.", "The formation energy is relative to fcc Cu, ω-Ti (lower in r²SCAN than its usual form), trigonal Te and orthorhombic S₈.", "The CuTe in the mixture lies 12 meV per atom below a measured form, which is in space group Pmmn (COD 1526237).", "No lower state came from starting with parallel or opposed spins."]}, "run_times": {"relaxation_and_ground_state": ["r²SCAN single point, 9 runs (8 atoms): from 13 s (200 k-points, light settings) to 32 s (500 k-points) on 4 vCPUs (AMD EPYC), summing to 3.2 min.", "r²SCAN single point, 3 runs (16 atoms, spin-polarised, light settings): from 23 s (96 k-points) to 73 s (100 k-points) on 16 vCPUs (AMD EPYC), summing to 2.4 min.", "r²SCAN relaxation, 2 runs (8 atoms, 6 steps): 12 s (200 k-points) and 20 s (500 k-points) on 16 vCPUs (AMD EPYC).", "r²SCAN single point with band energies (8 atoms, 250 k-points, bands at 197 k-points): 20 s on 16 vCPUs (AMD EPYC).", "r²SCAN single point with density of states (8 atoms, 108 k-points, 864-point k-mesh for the density of states): 26 s on 4 vCPUs (AMD EPYC).", "r²SCAN+SOC single point with density of states (8 atoms, 108 k-points, 864-point k-mesh for the density of states): 27 s on 16 vCPUs (AMD EPYC).", "Together these used 74 vCPU-minutes."]}}